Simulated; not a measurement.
{"formula": "ErCoSi2", "space_group": "Cmcm", "property": "electric field gradients and quadrupole couplings", "method": {"name": "r²SCAN", "program": "our DFT code", "known_error": "In our tests on 74 crystals, 83 quadrupole couplings of various elements lay typically 10% from the measured ones, and within 25% four times in five, though small ones can be far off."}, "notes": ["The gradients are for atoms at rest. Vzz is the tensor's principal value of largest size. A coupling is the size of eQVzz/h, for the isotope's tabulated quadrupole moment Q (Stone, IAEA, INDC(NDS)-0833, 2021). A site's number counts its element's sites in the structure's order.", "In our tests on five metals of lanthanides with 4f in the core, each relaxed in both codes, our DFT code's and VASP's gradients at atoms other than the lanthanide and Pt differed by up to a quarter, and small ones and their asymmetries by more.", "Any hyperfine field from the 4f moments of Er is left out.", "The remaining notes are on the crystal's structure and ground state.", "Er is calculated as trivalent, with its 4f electrons held in the core, so their moment and levels are left out. Its PAW file is pslibrary's, regenerated with an added f projector that was set by agreement with VASP.", "r²SCAN puts the magnetic metals Cr, Fe and Co too low in energy beside many of their compounds, so one that has been made can seem unstable, most of all where that element is among its competing phases."], "caution": "Some of these results are doubtful; see the notes after them.", "structure": {"cell": {"a": 3.967, "b": 16.171, "c": 3.924}, "sites": [["Er", "4c", 0, 0.109, 0.25], ["Co", "4c", 0, 0.3218, 0.25], ["Si", "4c", 0, 0.4574, 0.25], ["Si", "4c", 0, 0.7501, 0.25]], "relaxed_in": "r²SCAN", "starting_structure": "a calculated one from the Materials Project"}, "values": {"sites": {"Er": {"Vzz_1e21_V_per_m2": null}, "Co": {"Vzz_1e21_V_per_m2": -0.65, "asymmetry": 0.65, "Vzz_axis": "along c", "isotope": "59Co", "quadrupole_coupling_size_MHz": 6.59, "highest_NQR_line_MHz": 1.35}, "Si1": {"Vzz_1e21_V_per_m2": -2.45, "asymmetry": 0.93}, "Si2": {"Vzz_1e21_V_per_m2": -2.18, "asymmetry": 0.28}}}, "ground_state": {"method": "r²SCAN", "program": "our DFT code", "energy_above_hull_meV_per_atom": 2, "magnetic_order_without_4f_moments": "none"}, "notes_on_the_results": {"notes": ["In 10²¹ V/m², Vzz comes out as +8.98 (asymmetry 0.12) at Er. That isn't given as a value, since the 4f electrons are frozen as a round shell, which leaves out their own gradient.", "By Löwdin's projections, Co's d orbitals hold 8.09 electrons, and dxy + dx²−y² − (dxz + dyz)/2 − dz² is −0.02, with z along the axis of Vzz. These counts move charge from anions to cations, so they compare only between sites with like neighbours, and to about 0.03 electron. A positive imbalance makes Vzz more positive, but uneven p orbitals, which aren't counted, often outweigh it.", "At Si1 and Si2, a coarser mesh of k-points may change the gradient by up to a quarter, or by 0.04 × 10²¹ V/m² where it is small.", "Where the asymmetry is near 1, Vzz's sign and axis say little."]}, "run_times": {"this_property": ["Our DFT code, r²SCAN single point with electric field gradients, 2 runs (8 atoms): 13 s (1,408 k-points) and 18 s (3,264 k-points) on 16 vCPUs (AMD EPYC).", "Our DFT code, r²SCAN single point (8 atoms, 720 k-points): 29 s on 4 vCPUs (AMD EPYC).", "Together these used 10 vCPU-minutes."]}}